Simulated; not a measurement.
{"step": "Ti(CH3)2Cp2* → Ti(CH2)(CH3)Cp2* + H*", "covered_by": "H*, 24 in the cell, or 13.2 a nm²", "abbreviations": {"Cp": "cyclopentadienyl, C5H5"}, "face": "C54-TiSi₂(111)", "about": "Part of a network of reactions for the thermal atomic layer deposition of TiSi2 on itself. The slab was cut from the crystal at rev-vdW-DF2's lattice (a = 4.805, b = 8.267, c = 8.541 Å), and is 6.9 Å thick, with its lowest 42% of atoms held and Si outermost. In rev-vdW-DF2 it had the lowest surface energy of 26 endings of 9 low-index faces that aren't polar, each in its smallest cell, at chemical potentials midway between those of the film's equilibria with its two neighbouring solids. In rev-vdW-DF2's tests of this slab with Cl, CO and an adatom, a finer k-mesh than the energies' moved an energy of adsorption by up to 0.01 eV (1.1%), a wider cell (where the site was the same) by 0.006 eV (0.5%), and more held layers by 0.04 eV (3.5%), where the percentages are of those energies' mean size. The film is taken to be this form of the crystal, though it may grow in another, or be amorphous.", "method": "Plane-wave PAW DFT in our DFT code. rev-vdW-DF2 made the structures and vibrations, from starts that learned potentials proposed, and r²SCAN+rVV10, optB88-vdW and RPBE are single points on those structures. optB88-vdW is close kin to rev-vdW-DF2, so their agreement shows little. RPBE has no dispersion, so it binds large fragments too weakly, to the slab and to each other. A star marks what is adsorbed. Energies are electronic, with no zero-point energy unless they say so. PET-MAD ran with D3 dispersion. The slab is Ti32Si64, with its lowest 40 atoms held, in a cell of 1.82 nm² by 27.5 Å, with a dipole correction. Its k-mesh is 2×2 shifted for structures and 2×2 shifted for energies, which are extrapolated from a Gaussian smearing of 0.2 eV. Each energy had a search for lower electronic states. rev-vdW-DF2's also tested for a magnet, and the other methods have spin only where it found one. In a bond or a structure the slab's atoms are marked (s) and the layer's (l), and z is from the slab's highest atom under the layer alone. Atoms count as bonded within 1.22 times the sum of their covalent radii plus 0.1 Å, and hollows of different stacking aren't told apart. Wavenumbers are with the slab held still, so by the reduced mass the stretch of a bond to one of its atoms is too low, by up to about half where that atom is much the lighter. The layer is held still too, so the stretch of a heavy atom's bond to one of its light atoms can be several times too low. The layer's copies are spectators, and whatever the equation names is added to them. Every structure has that same count, which stay whole on the slab but are arranged anew, and its energy is taken against the layer alone, as its own search arranged it, which needn't be the lowest way. What is added can squeeze the spectators into the rest of a small cell, which can cost more than on a wide face at this coverage. Only a metal atom that is added, bare or in a complex, may bond to spectators, and not if one of its ligands is their like. Any other bond to one counts as another species, and so as another step. Whether such a layer would form, or last at a process's temperature, isn't tested here. Each reactant and product is at its lowest found, in a cell of its own with the whole layer. But Ti(CH3)2Cp2* was sought by landing the free molecule, so a lower form may lie behind a barrier. A path may pass through such a form, and the values still count from the given one.", "the_layer_alone_in_rev-vdW-DF2": {"copies_by_their_bonds": {"H to 1 Si and 1 Ti": 18, "H to 1 Si": 5, "H to 1 Si and 2 Ti": 1}, "it_rebuilds_the_face": "It moves atoms of the slab by up to about 1.4 Å."}, "search": "The learned potential PET-MAD began 36 scans and 80 guesses with the bonds half made, tried tops in 144 further arrangements of the spectators, and refined the lowest. DFT tried 2 of its lowest paths, and a lower one may exist. Moves between sites, of the spectators too, are taken to be faster than the step.", "known_errors": ["Against 15 barriers of small molecules on Ru, Rh, Ir and NiAl, derived from measurements (three are those of functionals that match molecular beams, one of them RPBE), the mean absolute error was 0.41 eV (46% of the mean size) in rev-vdW-DF2, 0.50 (55%) in r²SCAN+rVV10, 0.35 (39%) in optB88-vdW and 0.16 (18%) in RPBE. On average rev-vdW-DF2 put the 7 from the gas 0.56 eV (77%) too low, the 5 splittings on the surface 0.29 eV (31%) too low and the 3 recombinations 0.28 eV (22%) too high. In rev-vdW-DF2, 29 differences between them of over 0.2 eV (0.87 on average) were 58% off, and 86% had the right sign. So rev-vdW-DF2 missed our pass mark (0.2 eV and 25%, with differences under 50% off and 85% right in sign). RPBE met it. Trends between faces are barely tested. No measured case had a halogen, a precursor or a large ligand, or was on Mo or a silicide.", "In all 26 whole reactions that were checked against tabulated enthalpies (of metal halides, carbonyls and RuO₄), all four methods put the way from the gaseous precursor to the film too far uphill, by a mean 1.6 to 1.9 eV a molecule (47% to 57% of the mean size). Their spread doesn't show this error, and how it's shared among the steps is unknown.", "That check is of clean faces. Among spectators only two values were checked, water's binding among O on Ru and CO's barrier to burning among O on Rh (with 0.44 of a layer, against the measured 0.5), and the mean absolute error was 0.18 eV (20% of the mean size) in rev-vdW-DF2, 0.33 (37%) in r²SCAN+rVV10, 0.18 (21%) in optB88-vdW and 0.27 (30%) in RPBE. These are too few for a pass.", "A lower arrangement may exist. A fragment that is no step's reactant has seldom had such a start.", "Of 161 random states and tops on covered faces, a search twice as long from another seed found one lower by over 0.1 eV for 29 (18%), by 1.12 eV at most, and only a higher one for 25. It found one for 1 of the 2 that had none.", "In 14 random cases with no spin in the narrower cells, VASP's r²SCAN+rVV10 gave the saddles' heights over their two ends within 0.008 eV of this program's on average (1.0% of their mean size), and 0.04 eV at worst."], "outcome": "On the lowest proposed path DFT couldn't converge this step's saddle, so the barrier is only an estimate, which may be too high or too low. The top is no stationary point: DFT relaxed it with its reacting coordinates held where PET-MAD's path was highest, and with springs on any other bond within the adsorbate that was about to part. Its distances from the slab were held too, as a first relaxation slid away from that point or was otherwise unsound. ", "top_above_the_reactants_eV": {"clean": {"rev-vdW-DF2": 0.48, "r²SCAN+rVV10": 0.47, "optB88-vdW": 0.63, "RPBE": 0.82}}, "top_above_the_free_molecule_eV": {"clean": {"rev-vdW-DF2": -0.19, "r²SCAN+rVV10": -0.23, "optB88-vdW": -0.18, "RPBE": 1.18}}, "in_rev-vdW-DF2": {"apart": {"Ti(CH3)2Cp2*": "it lies clear of the slab", "H*": "H to 1 Si"}, "at_the_top": {"bonds_to_the_slab_Å": {"C6–Si(s)": [2.38], "H9–Si(s)": [1.79]}, "own_bonds_Å": {"Ti1–C2": 2.18, "Ti1–C6": 2.16, "Ti1–C10": 2.38, "Ti1–C12": 2.39, "C10–C12": 1.42, "Ti1–C14": 2.43, "C12–C14": 1.42, "Ti1–C16": 2.42, "C14–C16": 1.42, "Ti1–C18": 2.39, "C10–C18": 1.41, "C16–C18": 1.42, "Ti1–C20": 2.42, "Ti1–C22": 2.39, "C20–C22": 1.42, "Ti1–C24": 2.39, "C22–C24": 1.42, "Ti1–C26": 2.38, "C24–C26": 1.42, "Ti1–C28": 2.41, "C20–C28": 1.41, "C26–C28": 1.42}, "bader_charge_e": -0.04, "bader_charges_e": {"Ti1": 1.71, "C2": -0.36, "C6": -0.49, "C10": -0.14, "C12": -0.15, "C14": -0.11, "C16": -0.11, "C18": -0.14, "C20": -0.12, "C22": -0.15, "C24": -0.12, "C26": -0.14, "C28": -0.11}, "work_function_eV": {"the_layer_alone": 4.49, "with_it": 3.87}, "wavenumbers_cm-1": "965i 30 34 43 54 63 65 71 86 175 177 190 216 236 247 255 281 296 299 335 409 450 492 540 548 594 595 598 601 681 751 799 800 805 808 814 827 830 832 834 834 841 895 900 901 911 1009 1011 1016 1020 1057 1059 1060 1061 1116 1125 1133 1136 1206 1251 1254 1345 1365 1367 1372 1376 1395 1407 1432 1432 1436 1439 2912 2977 2989 3018 3096 3114 3129 3131 3132 3142 3143 3146 3154 3157 3164", "to_the_nearest_spectators_Å": ["H19–H(l) 2.17", "H9–H(l) 2.20", "H21–H(l) 2.45"]}}, "notes": ["In RPBE the reactant lies above the free molecule at this structure, so barriers and rates from that state mean little there."], "notes_on_the_results": {"doubts": ["Ti(CH3)2Cp2*, with the layer, moves an atom of the slab by about 1.36 Å, so it doesn't simply lie on the face as that was cut.", "H*, with the layer, moves an atom of the slab by about 1.39 Å, so it doesn't simply lie on the face as that was cut.", "Another path has a saddle in rev-vdW-DF2, at +0.85 eV from this top."]}, "run_times": ["a search for a fragment's layers with the learned potential PET-MAD (139 atoms): 2,913 s on 16 vCPUs (AMD EPYC).", "anneals by molecular dynamics, and relaxations with a learned potential, and not DFT (120 atoms): 164 s on one shared H100.", "relaxations with a learned potential, and not DFT (120 atoms): 1 s on one shared H100.", "rev-vdW-DF2 relaxation of a slab in our DFT code, 5 runs (120 atoms): 67 to 128 s each on 16 vCPUs (AMD EPYC, Intel Xeon).", "rev-vdW-DF2 single point on a slab in our DFT code, with a search for lower electronic states, 4 runs (120 to 149 atoms): 47 to 547 s each on 16 vCPUs (AMD EPYC, Intel Xeon).", "a search for a fragment's poses with the learned potential PET-MAD (125 atoms): 930 s on 16 vCPUs (AMD EPYC).", "a search for a step's saddles with the learned potential PET-MAD, 2 runs (125 to 149 atoms): 4,407 to 9,023 s each on 16 vCPUs (AMD EPYC, Intel Xeon).", "a search for a fragment's poses among spectators with the learned potential PET-MAD (149 atoms): 1,101 s on 16 vCPUs (AMD EPYC).", "rev-vdW-DF2 search for a saddle and its ends in our DFT code, with the learned potential PET-MAD choosing the steps, 2 runs (149 atoms): 4,024 to 7,315 s each on 16 vCPUs (Intel Xeon).", "r²SCAN+rVV10 single point on a slab in our DFT code, with a search for lower electronic states, 2 runs (120 to 149 atoms): 116 to 415 s each on 16 vCPUs (AMD EPYC, Intel Xeon).", "optB88-vdW single point on a slab in our DFT code, with a search for lower electronic states, 2 runs (120 to 149 atoms): 72 to 78 s each on 16 vCPUs (Intel Xeon).", "RPBE single point on a slab in our DFT code, with a search for lower electronic states, 2 runs (120 to 149 atoms): 38 to 73 s each on 16 vCPUs (Intel Xeon).", "rev-vdW-DF2 relaxation of a held top in our DFT code, with the learned potential PET-MAD choosing the steps (149 atoms): 180 s on 16 vCPUs (Intel Xeon).", "rev-vdW-DF2 force constants of an adsorbate by finite differences in our DFT code, 5 runs (149 atoms): 912 to 3,416 s each on 16 vCPUs (AMD EPYC, Intel Xeon)."]}